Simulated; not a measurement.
{"reaction": "Mg(acac)2(py) → Mg(acac)2 + pyridine", "what": "Loss of py from bis(acetylacetonato)(pyridine)magnesium as a neutral molecule, in the gas", "ligands": {"acac": "acetylacetonato", "py": "pyridine"}, "about": "Each species is calculated as one uncharged molecule in vacuum, in its lowest form found, whatever its form in a real solid, liquid or vapour. Molecules are chosen to fill series, and some have never been made.", "series": ["Loss of L from Mg(acac)2L as a neutral molecule, in the gas"], "method": {"program": "The DFT code, in Gaussian basis sets, with all electrons and scalar relativity (X2C).", "structures": "Shapes, conformers and spins were searched with the learned potential OrbMol-v2. The lowest few of each spin were then relaxed in PBE0-D3(BJ), which also gave the harmonic vibrations. That used x2c-TZVPPall on C and H, and the energies' basis on other atoms.", "energies": "Single points on those structures, each with a search for lower electronic states, in x2c-TZVPPall (quadruple zeta from K on) with added diffuse functions, and with no counterpoise correction. Open shells are unrestricted, and so is a singlet where that lowers it. Each species has the spin that is lowest in ωB97M-V, which is the main method. ωB97M(2) is a double hybrid.", "thermal_terms": "An ideal gas at 1 bar, of rigid rotors with PBE0-D3(BJ)'s unscaled harmonic vibrations. The entropy of modes under about 100 cm⁻¹ is damped by Grimme's formula. Only one conformer counts, so entropies and free energies of floppy molecules are rough. All the methods share these terms, and the spin–orbit shift.", "charges_and_bond_orders": "Intrinsic charges and spin populations come from the DFT code's own form of intrinsic atomic orbitals, and bond orders are Wiberg–Mayer indices in similar orbitals.", "spin_orbit_coupling": "Only degenerate radicals' first-order lowering is counted, from their PBE0 orbitals, or for a free atom from the DFT code's built-in PBE atom."}, "check_against_measurements": "This reaction counts as unchecked, as the check had too few cases like it. On 25 measured binding enthalpies of neutral ligands (mostly CO on transition metals, and amines and ethers on group 13), ωB97M-V is off by a mean of 13 kJ/mol (12%), and misses the marks that were set beforehand.", "check_of_the_search": "Of 139 random reactions that were searched again, with 2.5 times the effort and other random starts, 0 of 263 species and 2 of 32 saddles came out over 4 kJ/mol lower. The largest fall in a barrier was 41 kJ/mol (13%). The reaction enthalpies moved by a mean of 0.1 kJ/mol (0.04%). That leaves out 1 whose repeat hadn't ended.", "products_less_reactants": {"enthalpy_at_298_K_kJ_per_mol": {"ωB97M-V": 62.2, "PBE0-D3(BJ)": 60.3, "r²SCAN-D4": 62.7, "ωB97M(2)": 64.4}, "agreement": "The 4 values agree on its sign. They span 4 kJ/mol, or 7% of ωB97M-V's.", "its_parts_kJ_per_mol": {"ωB97M-V electronic energy": 68.3, "spin–orbit shift": 0.0, "PBE0-D3(BJ) zero-point energy": -4.2, "heating to 298 K": -1.9}, "PBE0-D3(BJ)_entropy_at_298_K_J_per_mol_K": 158, "ωB97M-V_Gibbs_energy_at_1_bar_kJ_per_mol": {"298 K": 15, "500 K": -19, "700 K": -53}, "D3(BJ)_dispersion's_part_of_PBE0's_value_kJ_per_mol": 18.3}, "the_broken_bond_in_PBE0-D3(BJ)": {"ligand": "py", "distances_Å": {"Mg–N": 2.2}, "bond_order": 0.14, "relaxed_force_constant_N_per_m": 69, "ligand's_intrinsic_charge_e": 0.04, "ligand's_Bader_charge_e": 0.02, "electronic_energy_to_part_the_unrelaxed_fragments_kJ_per_mol": 115, "their_relaxation_afterwards_kJ_per_mol": {"the rest": -47, "the ligand": -1}}, "ceilings_on_the_rate": {"method": "A rough ceiling, as no path was searched: the equilibrium constant, times the rate at which the two products would rejoin if every collision of hard spheres 5 Å across did so, and at most kT/h. A barrier to rejoining, a change of spin or the need to line up makes the real rate lower, perhaps by powers of ten. It's the forward rate alone, in the high-pressure limit, so a small molecule at a reactor's pressure can be far slower, and a surface far faster. The rates aren't checked against measurements, and an error of 10 kJ/mol changes one 8-fold at 300 °C. The methods share their entropies, whose error can be tenfold too, and isn't in the spread.", "200 °C": {"log10_of_the_rate_per_s": {"ωB97M-V": 11.3, "PBE0-D3(BJ)": 11.5, "r²SCAN-D4": 11.3, "ωB97M(2)": 11.1}, "spread_across_methods_in_powers_of_ten": 0.5, "in_ωB97M-V": {"set_by": "the products' parting", "ΔH_kJ_per_mol": 59, "log10_of_the_prefactor_of_exp(−ΔH/RT)_per_s": 17.9}}, "300 °C": {"log10_of_the_rate_per_s": {"ωB97M-V": 12.6, "PBE0-D3(BJ)": 12.7, "r²SCAN-D4": 12.5, "ωB97M(2)": 12.4}, "spread_across_methods_in_powers_of_ten": 0.4, "in_ωB97M-V": {"set_by": "the products' parting", "ΔH_kJ_per_mol": 58, "log10_of_the_prefactor_of_exp(−ΔH/RT)_per_s": 17.8}}, "400 °C": "In every method it's at the cap that kT/h sets, 10^13.1 per s, so the energies don't limit it."}, "species": [{"species": "Mg(acac)2(py)", "name": "bis(acetylacetonato)(pyridine)magnesium", "formula": "C15H19MgNO4", "spin": "singlet", "starts_relaxed": {"by the learned potential": 48, "by DFT, until clearly higher": 4}, "in_PBE0-D3(BJ)": {"bonds_to_the_centre": [{"ligand": "acac", "count": 2, "binds": "by 2 of its 2 possible donor atoms", "distances_Å": {"Mg–O": [1.981, 2.014]}, "sum_of_those_bonds'_orders": 0.28, "ligand's_intrinsic_charge_e": -0.84}, {"ligand": "py", "count": 1, "distances_Å": {"Mg–N": 2.2}, "bond_order": 0.14, "relaxed_force_constant_N_per_m": 69, "ligand's_intrinsic_charge_e": 0.04}], "angles_degrees": {"N–Mg–O": [88, 117, 118], "O–Mg–O": [88, 94, 125, 177]}, "centre's_charge_e": {"intrinsic": 1.63, "Bader": 1.77}, "dipole_moment_D": 4.06, "highest_filled_level_eV": -6.08, "orbital_gap_eV": 4.61, "zero_point_energy_kJ_per_mol": 832.8, "entropy_at_298_K_J_per_mol_K": 671, "strongest_harmonic_infrared_bands_[cm⁻¹,km/mol]": [[1455, 253], [1546, 479], [1573, 814], [1666, 982], [1683, 212]], "atoms_Å": "Mg 0.000 0.000 0.000; C -4.190 -0.804 0.417; C -2.765 -0.575 0.834; O -1.931 -0.430 -0.099; C -2.456 -0.539 2.201; C -1.162 -0.358 2.704; C -0.957 -0.353 4.193; O -0.130 -0.200 2.000; H -4.521 0.041 -0.190; H -4.863 -0.929 1.263; H -4.236 -1.690 -0.219; H -3.263 -0.668 2.908; H -1.884 -0.485 4.748; H -0.490 0.591 4.483; H -0.261 -1.151 4.462; C 0.485 0.919 -4.189; C 0.536 1.108 -2.699; O 0.206 0.112 -2.000; C 0.943 2.346 -2.187; C 1.044 2.631 -0.819; C 1.520 3.990 -0.392; O 0.763 1.825 0.110; H 0.770 1.815 -4.738; H -0.527 0.624 -4.474; H 1.150 0.099 -4.470; H 1.206 3.124 -2.889; H 1.754 4.639 -1.234; H 0.751 4.458 0.225; H 2.406 3.875 0.235; C 1.968 -2.122 1.117; C 2.856 -3.182 1.152; C 3.163 -3.834 -0.031; C 2.573 -3.396 -1.205; C 1.703 -2.321 -1.152; N 1.402 -1.695 -0.013; H 1.681 -1.584 2.012; H 3.294 -3.488 2.093; H 3.851 -4.670 -0.038; H 2.781 -3.874 -2.153; H 1.223 -1.927 -2.040"}}, {"species": "Mg(acac)2", "name": "bis(acetylacetonato)magnesium", "formula": "C10H14MgO4", "spin": "singlet", "starts_relaxed": {"by the learned potential": 32, "by DFT, until clearly higher": 1}, "in_PBE0-D3(BJ)": {"bonds_to_the_centre": [{"ligand": "acac", "count": 2, "binds": "by 2 of its 2 possible donor atoms", "distances_Å": {"Mg–O": [1.942, 1.942]}, "sum_of_those_bonds'_orders": 0.32, "ligand's_intrinsic_charge_e": -0.83}], "angles_degrees": {"O–Mg–O": [93, 118]}, "centre's_charge_e": {"intrinsic": 1.66, "Bader": 1.77}, "dipole_moment_D": 0.0, "highest_filled_level_eV": -6.64, "orbital_gap_eV": 5.39, "zero_point_energy_kJ_per_mol": 594.4, "entropy_at_298_K_J_per_mol_K": 547, "strongest_harmonic_infrared_bands_[cm⁻¹,km/mol]": [[547, 156], [1452, 447], [1520, 630], [1573, 917], [1651, 1184]], "atoms_Å": "Mg 0.000 0.000 0.000; C -1.917 2.433 2.884; C -1.479 1.197 2.156; O -0.734 1.383 1.150; C -1.909 -0.053 2.619; C -1.576 -1.283 2.035; C -2.111 -2.546 2.641; O -0.843 -1.427 1.013; H -2.450 3.083 2.188; H -1.032 2.980 3.217; H -2.553 2.216 3.739; H -2.544 -0.071 3.492; H -1.272 -3.189 2.917; H -2.732 -2.364 3.515; H -2.689 -3.083 1.887; C 4.027 -0.095 -1.298; C 2.530 -0.033 -1.365; O 1.925 -0.063 -0.254; C 1.909 0.052 -2.618; C 0.524 0.116 -2.825; C 0.000 0.206 -4.227; O -0.348 0.107 -1.908; H 4.389 0.743 -0.698; H 4.321 -1.009 -0.778; H 4.495 -0.068 -2.280; H 2.545 0.069 -3.491; H -0.595 1.116 -4.325; H 0.792 0.207 -4.973; H -0.672 -0.635 -4.408"}}, {"species": "pyridine", "name": "pyridine", "formula": "C5H5N", "smiles": "c1ccncc1", "spin": "singlet"}], "run_times": ["search over shapes, conformers and spins, with the learned potential OrbMol-v2, 3 runs (11 to 40 atoms): 12 to 505 s each on 4 vCPUs (AMD EPYC).", "PBE0-D3(BJ) relaxations and vibrations, in the DFT code, 2 runs (29 to 40 atoms): 224 to 1,029 s each on 16 vCPUs (AMD EPYC).", "single points in four functionals, with PBE0's charges and bond orders, in the DFT code, 2 runs (29 to 40 atoms): 150 to 353 s each on 16 vCPUs (AMD EPYC).", "PBE0-D3(BJ) relaxations and vibrations, in the DFT code (11 atoms): 23 s on 4 vCPUs (AMD EPYC).", "single points in four functionals, with PBE0's charges and bond orders, in the DFT code (11 atoms): 44 s on 4 vCPUs (AMD EPYC).", "PBE0-D3(BJ) single points of the two unrelaxed fragments, in the DFT code (29 atoms): 28 s on 16 vCPUs (AMD EPYC)."]}